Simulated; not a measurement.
{"material": "amorphous Dy₀.₉Si₀.₁O₁.₅₅ on 4H-SiC", "family": "amorphous insulators on GaN and silicon carbide", "design": {"channel": "4H-SiC", "host": "Dy", "guest": "Si", "share": 0.1, "nitrogen": 0}, "what": "one periodic stack of partly crystallised Dy₀.₉Si₀.₁O₁.₅₅ and 4H-SiC(0001), with two interfaces", "formula": "Dy32C120H24O68Si124", "method": "Quenched from the melt with the learned potential PET-MAD, and partly relaxed in r²SCAN (our DFT code) with the channel's inner planes held. The barriers use this stack's line-up, HSE06 edges for the channel, and dielectric-dependent PBE0 edges for the vibrating glass. The channel is two mirrored halves, whose backs are capped with hydrogen and face each other across a gap.", "check_against_measurements": {"summary": "Barriers for holes were compared with 18 photoemission values from three groups, mostly of simple oxides on GaN. A change of insulator within one group's values was 0.63 eV off, against 1.03 eV for predicting no change, but among the metal oxides alone it was hardly better than predicting no change. Barriers for electrons failed the same check (1.6 eV off, no better than no change), and oxynitrides, the interface's own dipole and the other properties are unchecked.", "properties": {"barrier for holes": {"bar": "missed, with an error in a change of 0.63 eV, where 0.5 was allowed and predicting no change gives 1.03", "least_change_taken_as_resolved": "0.65 eV"}}, "failed": {"barrier for electrons": "an error in a change of 1.63 eV, against a bar of 0.50 and 1.60 for predicting no change"}}, "known_limit": "Against 12 measured cases on GaN and SiC, ten of this method's conduction edges were within about 0.8 eV, as often high as low. MgO's was about 3 eV too low, and that of an oxide of Al and Ti 1.5 eV too high. So a change in the barrier for electrons between insulators was no better than predicting none. Where our DFT code holds a lanthanide's 4f shell in the core, it uses pslibrary's PAW files with an added f projector. That projector was set by agreement with VASP, so a repeat in VASP isn't wholly independent.", "caveats": ["The learned potential treated Dy as Y. DFT has Dy with its 4f shell in the core, so the edges leave out any 4f levels.", "By our own rule, a cell is partly crystallised if its cations' strongest Bragg peak is over half a perfect crystal's. Glassy ones have 0.15 to 0.4 of it, and some lie between.", "The hybrid's gaps of these glasses can miss those of real films by about 2 eV either way. Silica's is 9.9 eV against a measured 8.9 (Afanas'ev and Stesmans, 2000), and MgO's barriers on GaN are 2.3 eV for holes and 0.1 for electrons, against a measured 1.2 and 2.8 (Supardan and colleagues, 2019)."], "quench_ps": 13.8, "partly_crystallised": true, "strongest_bragg_peak_of_the_cations": 0.55, "barriers_ev": {"electrons": 0.665, "holes": 1.823}, "r2scan_gap_at_one_k_point_ev": 1.721, "largest_force_left_ev_angstrom": 0.054, "structure_from_learned_potential": {"lattice_angstrom": [[9.228, 5.328, 0.0], [-9.228, 5.328, 0.0], [0.0, 0.0, 45.081]], "sites_fractional": [["Si", 0.0025, 0.5045, 0.6098], ["Si", 0.1703, 0.8359, 0.6097], ["Si", 0.0015, 0.005, 0.6066], ["Si", 0.1674, 0.3357, 0.6028], ["Si", 0.3339, 0.6634, 0.6092], ["Si", 0.3335, 0.1696, 0.6101], ["Si", 0.5046, 0.5007, 0.6076], ["Si", 0.6639, 0.8319, 0.6087], ["Si", 0.5003, 0.9993, 0.6102], ["Si", 0.6667, 0.3328, 0.6083], ["Si", 0.8347, 0.6681, 0.6102], ["Si", 0.8366, 0.1698, 0.6063], ["C", 0.1693, 0.6686, 0.5949], ["C", 0.3359, 0.0033, 0.5955], ["C", 0.1681, 0.1673, 0.5929], ["C", 0.337, 0.5009, 0.5934], ["C", 0.4986, 0.8329, 0.5949], ["C", 0.5004, 0.3326, 0.5942], ["C", 0.6698, 0.6687, 0.5945], ["C", 0.8323, 0.0003, 0.594], ["C", 0.6674, 0.1656, 0.5949], ["C", 0.8342, 0.5021, 0.5952], ["C", 0.0012, 0.8357, 0.5957], ["C", 0.9997, 0.337, 0.5928], ["Si", 0.1673, 0.6673, 0.5528], ["Si", 0.334, 0.0005, 0.553], ["Si", 0.1673, 0.1661, 0.5513], ["Si", 0.3346, 0.5009, 0.5515], ["Si", 0.4992, 0.8333, 0.5527], ["Si", 0.4999, 0.3329, 0.5523], ["Si", 0.6675, 0.6669, 0.5524], ["Si", 0.8327, 0.9996, 0.5518], ["Si", 0.6663, 0.1661, 0.5523], ["Si", 0.8335, 0.5008, 0.5528], ["Si", 0.0, 0.8333, 0.5527], ["Si", 0.9992, 0.3344, 0.5513], ["C", 0.1667, 0.5, 0.5382], ["C", 0.3333, 0.8333, 0.5382], ["C", 0.1667, 1.0, 0.5382], ["C", 0.3333, 0.3333, 0.5382], ["C", 0.5, 0.6667, 0.5382], ["C", 0.5, 0.1667, 0.5382], ["C", 0.6667, 0.5, 0.5382], ["C", 0.8333, 0.8333, 0.5382], ["C", 0.6667, 1.0, 0.5382], ["C", 0.8333, 0.3333, 0.5382], ["C", 0.0, 0.6667, 0.5382], ["C", 0.0, 0.1667, 0.5382], ["Si", 0.1667, 0.5, 0.4962], ["Si", 0.3333, 0.8333, 0.4962], ["Si", 0.1667, 1.0, 0.4962], ["Si", 0.3333, 0.3333, 0.4962], ["Si", 0.5, 0.6667, 0.4962], ["Si", 0.5, 0.1667, 0.4962], ["Si", 0.6667, 0.5, 0.4962], ["Si", 0.8333, 0.8333, 0.4962], ["Si", 0.6667, 1.0, 0.4962], ["Si", 0.8333, 0.3333, 0.4962], ["Si", 0.0, 0.6667, 0.4962], ["Si", 0.0, 0.1667, 0.4962], ["C", 0.1667, 0.6667, 0.4822], ["C", 0.3333, 0.0, 0.4822], ["C", 0.1667, 0.1667, 0.4822], ["C", 0.3333, 0.5, 0.4822], ["C", 0.5, 0.8333, 0.4822], ["C", 0.5, 0.3333, 0.4822], ["C", 0.6667, 0.6667, 0.4822], ["C", 0.8333, 0.0, 0.4822], ["C", 0.6667, 0.1667, 0.4822], ["C", 0.8333, 0.5, 0.4822], ["C", 0.0, 0.8333, 0.4822], ["C", 0.0, 0.3333, 0.4822], ["Si", 0.1667, 0.6667, 0.4403], ["Si", 0.3333, 0.0, 0.4403], ["Si", 0.1667, 0.1667, 0.4403], ["Si", 0.3333, 0.5, 0.4403], ["Si", 0.5, 0.8333, 0.4403], ["Si", 0.5, 0.3333, 0.4403], ["Si", 0.6667, 0.6667, 0.4403], ["Si", 0.8333, 0.0, 0.4403], ["Si", 0.6667, 0.1667, 0.4403], ["Si", 0.8333, 0.5, 0.4403], ["Si", 0.0, 0.8333, 0.4403], ["Si", 0.0, 0.3333, 0.4403], ["C", 1.0, 0.5, 0.4265], ["C", 0.1667, 0.8333, 0.4265], ["C", 0.0, 0.0, 0.4265], ["C", 0.1667, 0.3333, 0.4265], ["C", 0.3333, 0.6667, 0.4265], ["C", 0.3333, 0.1667, 0.4265], ["C", 0.5, 0.5, 0.4265], ["C", 0.6667, 0.8333, 0.4265], ["C", 0.5, 1.0, 0.4265], ["C", 0.6667, 0.3333, 0.4265], ["C", 0.8333, 0.6667, 0.4265], ["C", 0.8333, 0.1667, 0.4265], ["Si", 1.0, 0.5, 0.3845], ["Si", 0.1667, 0.8333, 0.3845], ["Si", 0.0, 0.0, 0.3845], ["Si", 0.1667, 0.3333, 0.3845], ["Si", 0.3333, 0.6667, 0.3845], ["Si", 0.3333, 0.1667, 0.3845], ["Si", 0.5, 0.5, 0.3845], ["Si", 0.6667, 0.8333, 0.3845], ["Si", 0.5, 1.0, 0.3845], ["Si", 0.6667, 0.3333, 0.3845], ["Si", 0.8333, 0.6667, 0.3845], ["Si", 0.8333, 0.1667, 0.3845], ["C", 0.1667, 0.6667, 0.3705], ["C", 0.3333, 0.0, 0.3705], ["C", 0.1667, 0.1667, 0.3705], ["C", 0.3333, 0.5, 0.3705], ["C", 0.5, 0.8333, 0.3705], ["C", 0.5, 0.3333, 0.3705], ["C", 0.6667, 0.6667, 0.3705], ["C", 0.8333, 0.0, 0.3705], ["C", 0.6667, 0.1667, 0.3705], ["C", 0.8333, 0.5, 0.3705], ["C", 0.0, 0.8333, 0.3705], ["C", 0.0, 0.3333, 0.3705], ["H", 0.1667, 0.6667, 0.3468], ["H", 0.3333, 0.0, 0.3468], ["H", 0.1667, 0.1667, 0.3468], ["H", 0.3333, 0.5, 0.3468], ["H", 0.5, 0.8333, 0.3468], ["H", 0.5, 0.3333, 0.3468], ["H", 0.6667, 0.6667, 0.3468], ["H", 0.8333, 0.0, 0.3468], ["H", 0.6667, 0.1667, 0.3468], ["H", 0.8333, 0.5, 0.3468], ["H", 0.0, 0.8333, 0.3468], ["H", 0.0, 0.3333, 0.3468], ["Si", 0.0044, 0.5014, 0.0008], ["Si", 0.1659, 0.8332, 0.9976], ["Si", 0.9992, 0.0014, 0.9986], ["Si", 0.1706, 0.3351, 0.9992], ["Si", 0.3308, 0.6665, 0.0003], ["Si", 0.3335, 0.1663, 0.9984], ["Si", 0.5017, 0.5081, 0.9989], ["Si", 0.6735, 0.8354, 1.0], ["Si", 0.4999, 0.9975, 0.9989], ["Si", 0.6665, 0.3322, 0.0046], ["Si", 0.829, 0.6581, 0.0003], ["Si", 0.8334, 0.1699, 1.0], ["C", 0.1669, 0.6698, 0.0143], ["C", 0.3332, 0.9999, 0.0129], ["C", 0.1678, 0.1664, 0.0131], ["C", 0.3339, 0.5011, 0.0141], ["C", 0.5024, 0.8328, 0.0133], ["C", 0.4995, 0.3365, 0.0128], ["C", 0.6683, 0.6668, 0.0145], ["C", 0.8357, 0.0037, 0.014], ["C", 0.6647, 0.1645, 0.0144], ["C", 0.835, 0.4973, 0.0151], ["C", 0.9976, 0.8314, 0.0122], ["C", 0.0031, 0.3342, 0.014], ["Si", 0.167, 0.6677, 0.0558], ["Si", 0.3327, 0.9995, 0.0551], ["Si", 0.1666, 0.1662, 0.0552], ["Si", 0.3333, 0.5002, 0.0557], ["Si", 0.5003, 0.8332, 0.0554], ["Si", 0.4994, 0.3338, 0.0557], ["Si", 0.6668, 0.6669, 0.0559], ["Si", 0.8341, 0.0007, 0.0556], ["Si", 0.6661, 0.1658, 0.0563], ["Si", 0.8338, 0.4998, 0.0567], ["Si", 0.9998, 0.8334, 0.0549], ["Si", 0.0012, 0.3334, 0.0557], ["C", 0.1667, 0.5, 0.0697], ["C", 0.3333, 0.8333, 0.0697], ["C", 0.1667, 1.0, 0.0697], ["C", 0.3333, 0.3333, 0.0697], ["C", 0.5, 0.6667, 0.0697], ["C", 0.5, 0.1667, 0.0697], ["C", 0.6667, 0.5, 0.0697], ["C", 0.8333, 0.8333, 0.0697], ["C", 0.6667, 1.0, 0.0697], ["C", 0.8333, 0.3333, 0.0697], ["C", 0.0, 0.6667, 0.0697], ["C", 0.0, 0.1667, 0.0697], ["Si", 0.1667, 0.5, 0.1117], ["Si", 0.3333, 0.8333, 0.1117], ["Si", 0.1667, 1.0, 0.1117], ["Si", 0.3333, 0.3333, 0.1117], ["Si", 0.5, 0.6667, 0.1117], ["Si", 0.5, 0.1667, 0.1117], ["Si", 0.6667, 0.5, 0.1117], ["Si", 0.8333, 0.8333, 0.1117], ["Si", 0.6667, 1.0, 0.1117], ["Si", 0.8333, 0.3333, 0.1117], ["Si", 0.0, 0.6667, 0.1117], ["Si", 0.0, 0.1667, 0.1117], ["C", 0.1667, 0.6667, 0.1257], ["C", 0.3333, 0.0, 0.1257], ["C", 0.1667, 0.1667, 0.1257], ["C", 0.3333, 0.5, 0.1257], ["C", 0.5, 0.8333, 0.1257], ["C", 0.5, 0.3333, 0.1257], ["C", 0.6667, 0.6667, 0.1257], ["C", 0.8333, 0.0, 0.1257], ["C", 0.6667, 0.1667, 0.1257], ["C", 0.8333, 0.5, 0.1257], ["C", 0.0, 0.8333, 0.1257], ["C", 0.0, 0.3333, 0.1257], ["Si", 0.1667, 0.6667, 0.1676], ["Si", 0.3333, 0.0, 0.1676], ["Si", 0.1667, 0.1667, 0.1676], ["Si", 0.3333, 0.5, 0.1676], ["Si", 0.5, 0.8333, 0.1676], ["Si", 0.5, 0.3333, 0.1676], ["Si", 0.6667, 0.6667, 0.1676], ["Si", 0.8333, 0.0, 0.1676], ["Si", 0.6667, 0.1667, 0.1676], ["Si", 0.8333, 0.5, 0.1676], ["Si", 0.0, 0.8333, 0.1676], ["Si", 0.0, 0.3333, 0.1676], ["C", 1.0, 0.5, 0.1814], ["C", 0.1667, 0.8333, 0.1814], ["C", 0.0, 0.0, 0.1814], ["C", 0.1667, 0.3333, 0.1814], ["C", 0.3333, 0.6667, 0.1814], ["C", 0.3333, 0.1667, 0.1814], ["C", 0.5, 0.5, 0.1814], ["C", 0.6667, 0.8333, 0.1814], ["C", 0.5, 1.0, 0.1814], ["C", 0.6667, 0.3333, 0.1814], ["C", 0.8333, 0.6667, 0.1814], ["C", 0.8333, 0.1667, 0.1814], ["Si", 1.0, 0.5, 0.2234], ["Si", 0.1667, 0.8333, 0.2234], ["Si", 0.0, 0.0, 0.2234], ["Si", 0.1667, 0.3333, 0.2234], ["Si", 0.3333, 0.6667, 0.2234], ["Si", 0.3333, 0.1667, 0.2234], ["Si", 0.5, 0.5, 0.2234], ["Si", 0.6667, 0.8333, 0.2234], ["Si", 0.5, 1.0, 0.2234], ["Si", 0.6667, 0.3333, 0.2234], ["Si", 0.8333, 0.6667, 0.2234], ["Si", 0.8333, 0.1667, 0.2234], ["C", 0.1667, 0.6667, 0.2374], ["C", 0.3333, 0.0, 0.2374], ["C", 0.1667, 0.1667, 0.2374], ["C", 0.3333, 0.5, 0.2374], ["C", 0.5, 0.8333, 0.2374], ["C", 0.5, 0.3333, 0.2374], ["C", 0.6667, 0.6667, 0.2374], ["C", 0.8333, 0.0, 0.2374], ["C", 0.6667, 0.1667, 0.2374], ["C", 0.8333, 0.5, 0.2374], ["C", 0.0, 0.8333, 0.2374], ["C", 0.0, 0.3333, 0.2374], ["H", 0.1667, 0.6667, 0.2611], ["H", 0.3333, 0.0, 0.2611], ["H", 0.1667, 0.1667, 0.2611], ["H", 0.3333, 0.5, 0.2611], ["H", 0.5, 0.8333, 0.2611], ["H", 0.5, 0.3333, 0.2611], ["H", 0.6667, 0.6667, 0.2611], ["H", 0.8333, 0.0, 0.2611], ["H", 0.6667, 0.1667, 0.2611], ["H", 0.8333, 0.5, 0.2611], ["H", 0.0, 0.8333, 0.2611], ["H", 0.0, 0.3333, 0.2611], ["O", 0.7057, 0.9511, 0.799], ["O", 0.8286, 0.1815, 0.9645], ["Dy", 0.1577, 0.5941, 0.9262], ["Dy", 0.7466, 0.5823, 0.7985], ["Dy", 0.2403, 0.6481, 0.7402], ["O", 0.6935, 0.7659, 0.9057], ["O", 0.8033, 0.4067, 0.6991], ["Dy", 0.5431, 0.5859, 0.7382], ["O", 0.5105, 0.4991, 0.6439], ["O", 0.3562, 0.8139, 0.9107], ["O", 0.6999, 0.3308, 0.8663], ["O", 0.9504, 0.6297, 0.9099], ["O", 0.0639, 0.2262, 0.6899], ["O", 0.1513, 0.3255, 0.6396], ["O", 0.455, 0.9794, 0.8159], ["O", 0.5096, 0.7782, 0.7517], ["Dy", 0.8283, 0.8582, 0.6775], ["O", 0.1768, 0.3334, 0.9628], ["O", 0.8378, 0.7711, 0.8376], ["O", 0.5238, 0.566, 0.7964], ["Dy", 0.8764, 0.8015, 0.9341], ["O", 0.3305, 0.5302, 0.9112], ["O", 0.1302, 0.9752, 0.7883], ["Dy", 0.039, 0.8679, 0.7446], ["O", 0.6695, 0.0418, 0.8612], ["O", 0.9554, 0.3598, 0.9138], ["O", 0.4304, 0.111, 0.8832], ["Si", 0.5481, 0.2887, 0.8835], ["O", 0.8784, 0.4741, 0.7986], ["O", 0.4995, 0.1303, 0.7038], ["Dy", 0.2829, 0.0474, 0.8222], ["Si", 0.389, 0.3953, 0.7951], ["O", 0.6944, 0.1813, 0.7605], ["Dy", 0.6628, 0.4812, 0.6773], ["Si", 0.071, 0.0727, 0.8813], ["Dy", 0.6865, 0.1469, 0.8099], ["Dy", 0.4669, 0.2401, 0.741], ["O", 0.659, 0.4586, 0.7552], ["O", 0.0045, 0.5069, 0.965], ["O", 0.4782, 0.7255, 0.8517], ["O", 0.0675, 0.4065, 0.7526], ["O", 0.9435, 0.0515, 0.7542], ["O", 0.6615, 0.8313, 0.6448], ["O", 0.3402, 0.6436, 0.6452], ["Dy", 0.3501, 0.0002, 0.9333], ["O", 0.3422, 0.3733, 0.76], ["O", 0.1804, 0.2013, 0.9035], ["Dy", 0.7187, 0.8643, 0.8636], ["O", 0.3196, 0.1739, 0.646], ["O", 0.1686, 0.8379, 0.9613], ["O", 0.0078, 0.5103, 0.6454], ["Dy", 0.5058, 0.7344, 0.9337], ["O", 0.69, 0.8315, 0.9643], ["Dy", 0.0405, 0.6689, 0.6802], ["Dy", 0.4728, 0.7677, 0.8007], ["O", 0.026, 0.8654, 0.695], ["O", 0.3652, 0.5903, 0.7071], ["O", 0.1062, 0.0743, 0.8465], ["Dy", 0.3789, 0.358, 0.9293], ["O", 0.2638, 0.3881, 0.8165], ["Si", 0.0152, 0.1903, 0.6561], ["O", 0.5024, 0.9969, 0.963], ["O", 0.7009, 0.9823, 0.6978], ["O", 0.2334, 0.0964, 0.7281], ["Dy", 0.426, 0.9077, 0.8648], ["O", 0.581, 0.3227, 0.9199], ["O", 0.437, 0.2743, 0.8018], ["O", 0.9996, 0.0363, 0.6441], ["O", 0.0338, 0.9158, 0.8958], ["O", 0.8141, 0.624, 0.9646], ["Dy", 0.3262, 0.4884, 0.8629], ["O", 0.5064, 0.9992, 0.647], ["O", 0.9125, 0.2227, 0.8216], ["O", 0.8637, 0.1801, 0.6444], ["Dy", 0.7121, 0.992, 0.7471], ["O", 0.4618, 0.3898, 0.7048], ["Dy", 0.689, 0.1825, 0.6782], ["Dy", 0.9327, 0.9761, 0.8028], ["O", 0.0344, 0.6559, 0.7345], ["O", 0.6618, 0.3222, 0.6443], ["Dy", 0.8109, 0.4319, 0.9357], ["Dy", 0.9942, 0.7337, 0.8657], ["Dy", 0.2795, 0.0169, 0.6828], ["O", 0.3193, 0.6627, 0.9645], ["O", 0.9202, 0.0801, 0.8866], ["Dy", 0.3297, 0.4371, 0.6731], ["O", 0.836, 0.6723, 0.6473], ["O", 0.4997, 0.5224, 0.963], ["O", 0.9913, 0.0037, 0.9621], ["O", 0.2759, 0.8027, 0.6989], ["Dy", 0.1274, 0.2387, 0.7372], ["Dy", 0.8571, 0.4268, 0.7473], ["Dy", 0.9915, 0.1926, 0.935], ["O", 0.4625, 0.3785, 0.8764], ["Dy", 0.0772, 0.4478, 0.8065], ["O", 0.34, 0.1724, 0.9621], ["Dy", 0.8826, 0.2687, 0.8684], ["Dy", 0.4685, 0.8111, 0.6785], ["O", 0.2042, 0.8488, 0.851], ["O", 0.251, 0.6563, 0.7883], ["O", 0.7009, 0.6762, 0.7036], ["O", 0.1707, 0.8395, 0.6456], ["O", 0.8408, 0.7729, 0.773], ["O", 0.1091, 0.4712, 0.857]]}, "structure_after_r2scan": {"lattice_angstrom": [[9.228, 5.328, 0.0], [-9.228, 5.328, 0.0], [0.0, 0.0, 45.081]], "sites_fractional": [["Si", 0.0012, 0.5025, 0.6097], ["Si", 0.1692, 0.8342, 0.6094], ["Si", 0.0006, 0.0031, 0.6063], ["Si", 0.1659, 0.3335, 0.6029], ["Si", 0.3332, 0.6616, 0.609], ["Si", 0.3326, 0.1681, 0.6098], ["Si", 0.504, 0.499, 0.6073], ["Si", 0.6632, 0.8304, 0.6084], ["Si", 0.4991, 0.9973, 0.6099], ["Si", 0.6659, 0.3311, 0.6082], ["Si", 0.8335, 0.6666, 0.61], ["Si", 0.836, 0.1679, 0.606], ["C", 0.1685, 0.667, 0.5949], ["C", 0.3349, 0.0017, 0.5954], ["C", 0.1671, 0.166, 0.5928], ["C", 0.3358, 0.4988, 0.5934], ["C", 0.4979, 0.8314, 0.5947], ["C", 0.4999, 0.3313, 0.5941], ["C", 0.6687, 0.6672, 0.5943], ["C", 0.8317, 0.9987, 0.5938], ["C", 0.6669, 0.1642, 0.5949], ["C", 0.8332, 0.5005, 0.5951], ["C", 0.0004, 0.8342, 0.5956], ["C", 0.999, 0.3355, 0.5928], ["Si", 0.1672, 0.667, 0.5528], ["Si", 0.3339, 0.0003, 0.553], ["Si", 0.1672, 0.1659, 0.5514], ["Si", 0.3343, 0.5004, 0.5517], ["Si", 0.499, 0.8329, 0.5527], ["Si", 0.4998, 0.3326, 0.5523], ["Si", 0.6674, 0.6665, 0.5524], ["Si", 0.8325, 0.9993, 0.5518], ["Si", 0.6663, 0.1658, 0.5524], ["Si", 0.8333, 0.5005, 0.5528], ["Si", 0.9998, 0.8331, 0.5527], ["Si", 0.9991, 0.3342, 0.5514], ["C", 0.1667, 0.5, 0.5382], ["C", 0.3333, 0.8333, 0.5382], ["C", 0.1667, 1.0, 0.5382], ["C", 0.3333, 0.3333, 0.5382], ["C", 0.5, 0.6667, 0.5382], ["C", 0.5, 0.1667, 0.5382], ["C", 0.6667, 0.5, 0.5382], ["C", 0.8333, 0.8333, 0.5382], ["C", 0.6667, 1.0, 0.5382], ["C", 0.8333, 0.3333, 0.5382], ["C", 0.0, 0.6667, 0.5382], ["C", 0.0, 0.1667, 0.5382], ["Si", 0.1667, 0.5, 0.4962], ["Si", 0.3333, 0.8333, 0.4962], ["Si", 0.1667, 1.0, 0.4962], ["Si", 0.3333, 0.3333, 0.4962], ["Si", 0.5, 0.6667, 0.4962], ["Si", 0.5, 0.1667, 0.4962], ["Si", 0.6667, 0.5, 0.4962], ["Si", 0.8333, 0.8333, 0.4962], ["Si", 0.6667, 1.0, 0.4962], ["Si", 0.8333, 0.3333, 0.4962], ["Si", 0.0, 0.6667, 0.4962], ["Si", 0.0, 0.1667, 0.4962], ["C", 0.1667, 0.6667, 0.4822], ["C", 0.3333, 0.0, 0.4822], ["C", 0.1667, 0.1667, 0.4822], ["C", 0.3333, 0.5, 0.4822], ["C", 0.5, 0.8333, 0.4822], ["C", 0.5, 0.3333, 0.4822], ["C", 0.6667, 0.6667, 0.4822], ["C", 0.8333, 0.0, 0.4822], ["C", 0.6667, 0.1667, 0.4822], ["C", 0.8333, 0.5, 0.4822], ["C", 0.0, 0.8333, 0.4822], ["C", 0.0, 0.3333, 0.4822], ["Si", 0.1667, 0.6667, 0.4403], ["Si", 0.3333, 0.0, 0.4403], ["Si", 0.1667, 0.1667, 0.4403], ["Si", 0.3333, 0.5, 0.4403], ["Si", 0.5, 0.8333, 0.4403], ["Si", 0.5, 0.3333, 0.4403], ["Si", 0.6667, 0.6667, 0.4403], ["Si", 0.8333, 0.0, 0.4403], ["Si", 0.6667, 0.1667, 0.4403], ["Si", 0.8333, 0.5, 0.4403], ["Si", 0.0, 0.8333, 0.4403], ["Si", 0.0, 0.3333, 0.4403], ["C", 1.0, 0.5, 0.4265], ["C", 0.1667, 0.8333, 0.4265], ["C", 0.0, 0.0, 0.4265], ["C", 0.1667, 0.3333, 0.4265], ["C", 0.3333, 0.6667, 0.4265], ["C", 0.3333, 0.1667, 0.4265], ["C", 0.5, 0.5, 0.4265], ["C", 0.6667, 0.8333, 0.4265], ["C", 0.5, 1.0, 0.4265], ["C", 0.6667, 0.3333, 0.4265], ["C", 0.8333, 0.6667, 0.4265], ["C", 0.8333, 0.1667, 0.4265], ["Si", 1.0, 0.5, 0.3845], ["Si", 0.1667, 0.8333, 0.3845], ["Si", 0.0, 0.0, 0.3845], ["Si", 0.1667, 0.3333, 0.3845], ["Si", 0.3333, 0.6667, 0.3845], ["Si", 0.3333, 0.1667, 0.3845], ["Si", 0.5, 0.5, 0.3845], ["Si", 0.6667, 0.8333, 0.3845], ["Si", 0.5, 1.0, 0.3845], ["Si", 0.6667, 0.3333, 0.3845], ["Si", 0.8333, 0.6667, 0.3845], ["Si", 0.8333, 0.1667, 0.3845], ["C", 0.1667, 0.6667, 0.3705], ["C", 0.3333, 0.0, 0.3705], ["C", 0.1667, 0.1667, 0.3705], ["C", 0.3333, 0.5, 0.3705], ["C", 0.5, 0.8333, 0.3705], ["C", 0.5, 0.3333, 0.3705], ["C", 0.6667, 0.6667, 0.3705], ["C", 0.8333, 0.0, 0.3705], ["C", 0.6667, 0.1667, 0.3705], ["C", 0.8333, 0.5, 0.3705], ["C", 0.0, 0.8333, 0.3705], ["C", 0.0, 0.3333, 0.3705], ["H", 0.1667, 0.6667, 0.3468], ["H", 0.3333, 0.0, 0.3468], ["H", 0.1667, 0.1667, 0.3468], ["H", 0.3333, 0.5, 0.3468], ["H", 0.5, 0.8333, 0.3468], ["H", 0.5, 0.3333, 0.3468], ["H", 0.6667, 0.6667, 0.3468], ["H", 0.8333, 0.0, 0.3468], ["H", 0.6667, 0.1667, 0.3468], ["H", 0.8333, 0.5, 0.3468], ["H", 0.0, 0.8333, 0.3468], ["H", 0.0, 0.3333, 0.3468], ["Si", 0.002, 0.5003, 0.9999], ["Si", 0.1656, 0.8326, 0.9971], ["Si", 0.998, 0.0024, 0.9985], ["Si", 0.1691, 0.3348, 0.9993], ["Si", 0.3297, 0.6662, 0.0004], ["Si", 0.3295, 0.1647, 0.9986], ["Si", 0.5008, 0.5099, 0.9989], ["Si", 0.6726, 0.8352, 0.9999], ["Si", 0.4986, 0.9968, 0.9989], ["Si", 0.6637, 0.3316, 0.0082], ["Si", 0.8272, 0.6582, 0.9994], ["Si", 0.8326, 0.1694, 0.9997], ["C", 0.1648, 0.6684, 0.0139], ["C", 0.3323, 0.9996, 0.0127], ["C", 0.166, 0.1664, 0.0134], ["C", 0.3326, 0.5008, 0.0141], ["C", 0.5015, 0.8326, 0.0133], ["C", 0.4974, 0.336, 0.0124], ["C", 0.6679, 0.667, 0.0144], ["C", 0.8342, 0.0036, 0.014], ["C", 0.6637, 0.1644, 0.0142], ["C", 0.8333, 0.4972, 0.0146], ["C", 0.9969, 0.8313, 0.0115], ["C", 0.0015, 0.3343, 0.0136], ["Si", 0.1665, 0.6672, 0.0555], ["Si", 0.3322, 0.999, 0.055], ["Si", 0.1659, 0.1659, 0.0553], ["Si", 0.3331, 0.5004, 0.0556], ["Si", 0.5, 0.8329, 0.0553], ["Si", 0.4987, 0.3338, 0.0561], ["Si", 0.6667, 0.6671, 0.0557], ["Si", 0.834, 0.0008, 0.0555], ["Si", 0.6661, 0.1654, 0.0566], ["Si", 0.8341, 0.5001, 0.0568], ["Si", 0.9994, 0.8333, 0.0546], ["Si", 0.0012, 0.3335, 0.0554], ["C", 0.1667, 0.5, 0.0697], ["C", 0.3333, 0.8333, 0.0697], ["C", 0.1667, 1.0, 0.0697], ["C", 0.3333, 0.3333, 0.0697], ["C", 0.5, 0.6667, 0.0697], ["C", 0.5, 0.1667, 0.0697], ["C", 0.6667, 0.5, 0.0697], ["C", 0.8333, 0.8333, 0.0697], ["C", 0.6667, 1.0, 0.0697], ["C", 0.8333, 0.3333, 0.0697], ["C", 0.0, 0.6667, 0.0697], ["C", 0.0, 0.1667, 0.0697], ["Si", 0.1667, 0.5, 0.1117], ["Si", 0.3333, 0.8333, 0.1117], ["Si", 0.1667, 1.0, 0.1117], ["Si", 0.3333, 0.3333, 0.1117], ["Si", 0.5, 0.6667, 0.1117], ["Si", 0.5, 0.1667, 0.1117], ["Si", 0.6667, 0.5, 0.1117], ["Si", 0.8333, 0.8333, 0.1117], ["Si", 0.6667, 1.0, 0.1117], ["Si", 0.8333, 0.3333, 0.1117], ["Si", 0.0, 0.6667, 0.1117], ["Si", 0.0, 0.1667, 0.1117], ["C", 0.1667, 0.6667, 0.1257], ["C", 0.3333, 0.0, 0.1257], ["C", 0.1667, 0.1667, 0.1257], ["C", 0.3333, 0.5, 0.1257], ["C", 0.5, 0.8333, 0.1257], ["C", 0.5, 0.3333, 0.1257], ["C", 0.6667, 0.6667, 0.1257], ["C", 0.8333, 0.0, 0.1257], ["C", 0.6667, 0.1667, 0.1257], ["C", 0.8333, 0.5, 0.1257], ["C", 0.0, 0.8333, 0.1257], ["C", 0.0, 0.3333, 0.1257], ["Si", 0.1667, 0.6667, 0.1676], ["Si", 0.3333, 0.0, 0.1676], ["Si", 0.1667, 0.1667, 0.1676], ["Si", 0.3333, 0.5, 0.1676], ["Si", 0.5, 0.8333, 0.1676], ["Si", 0.5, 0.3333, 0.1676], ["Si", 0.6667, 0.6667, 0.1676], ["Si", 0.8333, 0.0, 0.1676], ["Si", 0.6667, 0.1667, 0.1676], ["Si", 0.8333, 0.5, 0.1676], ["Si", 0.0, 0.8333, 0.1676], ["Si", 0.0, 0.3333, 0.1676], ["C", 1.0, 0.5, 0.1814], ["C", 0.1667, 0.8333, 0.1814], ["C", 0.0, 0.0, 0.1814], ["C", 0.1667, 0.3333, 0.1814], ["C", 0.3333, 0.6667, 0.1814], ["C", 0.3333, 0.1667, 0.1814], ["C", 0.5, 0.5, 0.1814], ["C", 0.6667, 0.8333, 0.1814], ["C", 0.5, 1.0, 0.1814], ["C", 0.6667, 0.3333, 0.1814], ["C", 0.8333, 0.6667, 0.1814], ["C", 0.8333, 0.1667, 0.1814], ["Si", 1.0, 0.5, 0.2234], ["Si", 0.1667, 0.8333, 0.2234], ["Si", 0.0, 0.0, 0.2234], ["Si", 0.1667, 0.3333, 0.2234], ["Si", 0.3333, 0.6667, 0.2234], ["Si", 0.3333, 0.1667, 0.2234], ["Si", 0.5, 0.5, 0.2234], ["Si", 0.6667, 0.8333, 0.2234], ["Si", 0.5, 1.0, 0.2234], ["Si", 0.6667, 0.3333, 0.2234], ["Si", 0.8333, 0.6667, 0.2234], ["Si", 0.8333, 0.1667, 0.2234], ["C", 0.1667, 0.6667, 0.2374], ["C", 0.3333, 0.0, 0.2374], ["C", 0.1667, 0.1667, 0.2374], ["C", 0.3333, 0.5, 0.2374], ["C", 0.5, 0.8333, 0.2374], ["C", 0.5, 0.3333, 0.2374], ["C", 0.6667, 0.6667, 0.2374], ["C", 0.8333, 0.0, 0.2374], ["C", 0.6667, 0.1667, 0.2374], ["C", 0.8333, 0.5, 0.2374], ["C", 0.0, 0.8333, 0.2374], ["C", 0.0, 0.3333, 0.2374], ["H", 0.1667, 0.6667, 0.2611], ["H", 0.3333, 0.0, 0.2611], ["H", 0.1667, 0.1667, 0.2611], ["H", 0.3333, 0.5, 0.2611], ["H", 0.5, 0.8333, 0.2611], ["H", 0.5, 0.3333, 0.2611], ["H", 0.6667, 0.6667, 0.2611], ["H", 0.8333, 0.0, 0.2611], ["H", 0.6667, 0.1667, 0.2611], ["H", 0.8333, 0.5, 0.2611], ["H", 0.0, 0.8333, 0.2611], ["H", 0.0, 0.3333, 0.2611], ["O", 0.7029, 0.9444, 0.7973], ["O", 0.8256, 0.18, 0.9642], ["Dy", 0.1609, 0.6071, 0.9276], ["Dy", 0.7426, 0.5721, 0.798], ["Dy", 0.2356, 0.6398, 0.7395], ["O", 0.6954, 0.7765, 0.9052], ["O", 0.7971, 0.3993, 0.6991], ["Dy", 0.5369, 0.5792, 0.7379], ["O", 0.5105, 0.4967, 0.6437], ["O", 0.3609, 0.822, 0.9106], ["O", 0.7177, 0.3488, 0.878], ["O", 0.9589, 0.6452, 0.909], ["O", 0.0586, 0.2177, 0.6901], ["O", 0.1484, 0.3217, 0.6398], ["O", 0.4546, 0.9775, 0.8145], ["O", 0.5045, 0.7725, 0.7509], ["Dy", 0.8249, 0.8566, 0.6775], ["O", 0.1755, 0.3339, 0.9628], ["O", 0.8361, 0.7772, 0.8375], ["O", 0.5255, 0.5673, 0.7945], ["Dy", 0.8725, 0.8086, 0.935], ["O", 0.3307, 0.5386, 0.9117], ["O", 0.1365, 0.9849, 0.7873], ["Dy", 0.0399, 0.8636, 0.7443], ["O", 0.6706, 0.0513, 0.8587], ["O", 0.9655, 0.3697, 0.9129], ["O", 0.4375, 0.117, 0.8837], ["Si", 0.55, 0.2923, 0.8885], ["O", 0.8646, 0.4497, 0.7987], ["O", 0.4956, 0.1245, 0.7025], ["Dy", 0.2877, 0.0529, 0.8215], ["Si", 0.3919, 0.3957, 0.7952], ["O", 0.694, 0.1734, 0.7583], ["Dy", 0.6631, 0.4795, 0.6769], ["Si", 0.071, 0.0831, 0.881], ["Dy", 0.6912, 0.1407, 0.8079], ["Dy", 0.4667, 0.2358, 0.7395], ["O", 0.6593, 0.4556, 0.7548], ["O", 0.9961, 0.5051, 0.9641], ["O", 0.4759, 0.7272, 0.8513], ["O", 0.0659, 0.3995, 0.752], ["O", 0.9392, 0.0378, 0.7525], ["O", 0.6608, 0.829, 0.6444], ["O", 0.3404, 0.6415, 0.645], ["Dy", 0.3557, 0.0086, 0.9339], ["O", 0.3411, 0.3639, 0.7601], ["O", 0.1823, 0.2249, 0.9], ["Dy", 0.7155, 0.8684, 0.8626], ["O", 0.3188, 0.1726, 0.6457], ["O", 0.1729, 0.8366, 0.9606], ["O", 0.0045, 0.5064, 0.6453], ["Dy", 0.506, 0.7416, 0.9336], ["O", 0.6911, 0.8323, 0.9642], ["Dy", 0.0399, 0.667, 0.6797], ["Dy", 0.4678, 0.7643, 0.8003], ["O", 0.0232, 0.8616, 0.6949], ["O", 0.3604, 0.5828, 0.7068], ["O", 0.1013, 0.0656, 0.8465], ["Dy", 0.3729, 0.361, 0.931], ["O", 0.2685, 0.3913, 0.8166], ["Si", 0.0131, 0.1858, 0.6562], ["O", 0.5045, 0.9977, 0.963], ["O", 0.6994, 0.9778, 0.6969], ["O", 0.233, 0.0925, 0.7271], ["Dy", 0.4281, 0.9127, 0.8644], ["O", 0.5654, 0.3101, 0.9254], ["O", 0.4464, 0.282, 0.8038], ["O", 0.9991, 0.033, 0.6439], ["O", 0.0412, 0.9343, 0.8983], ["O", 0.8116, 0.6235, 0.9637], ["Dy", 0.3226, 0.4864, 0.8642], ["O", 0.5044, 0.9951, 0.6467], ["O", 0.9163, 0.2109, 0.8205], ["O", 0.8623, 0.1761, 0.6443], ["Dy", 0.7091, 0.9832, 0.7459], ["O", 0.461, 0.3853, 0.7044], ["Dy", 0.6868, 0.1786, 0.6775], ["Dy", 0.9314, 0.9708, 0.8023], ["O", 0.0304, 0.6477, 0.7336], ["O", 0.6607, 0.3199, 0.6442], ["Dy", 0.8145, 0.441, 0.9302], ["Dy", 0.9998, 0.7605, 0.8665], ["Dy", 0.2757, 0.0124, 0.6819], ["O", 0.3199, 0.6648, 0.9645], ["O", 0.9174, 0.0853, 0.886], ["Dy", 0.3293, 0.4329, 0.6723], ["O", 0.8338, 0.6702, 0.6472], ["O", 0.4992, 0.5268, 0.9631], ["O", 0.9917, 0.009, 0.962], ["O", 0.273, 0.7983, 0.6984], ["Dy", 0.1248, 0.2288, 0.7372], ["Dy", 0.8546, 0.4187, 0.7468], ["Dy", 0.9902, 0.1989, 0.935], ["O", 0.4725, 0.3874, 0.88], ["Dy", 0.0757, 0.4389, 0.8058], ["O", 0.3305, 0.1699, 0.9624], ["Dy", 0.8861, 0.2724, 0.8679], ["Dy", 0.4673, 0.8075, 0.6782], ["O", 0.2091, 0.8579, 0.8508], ["O", 0.2458, 0.6505, 0.7875], ["O", 0.6944, 0.6735, 0.7033], ["O", 0.1688, 0.8364, 0.6454], ["O", 0.8495, 0.7659, 0.774], ["O", 0.1084, 0.4633, 0.8552]]}, "definitions": "The barrier for holes is the channel's valence edge less the insulator's, and that for electrons is the insulator's conduction edge less the channel's. By our own rule, the glass's valence edge passes over one filled level for every 20 anions, which in oxides usually puts it 0.2 to 0.7 eV under the highest, and with nitrogen can put it further. Its conduction edge passes over up to as many empty levels that are spread over fewer than ten atoms.", "run_times": ["r²SCAN and HSE06 on the channel's crystal in our DFT code (8 atoms): 8 s on 16 vCPUs (Intel Xeon).", "melt, quench and vibrations of the glass with PET-MAD, 6 runs (102 atoms): 1,871 to 2,344 s each on 4 vCPUs (AMD EPYC, Intel Xeon).", "r²SCAN relaxation of the glass in our DFT code, 6 runs (102 atoms): 235 to 372 s each on 16 vCPUs (AMD EPYC, Intel Xeon).", "levels of the glass in our DFT code, once with HSE06 and twice with dielectric-dependent PBE0, 6 runs (102 atoms): 291 to 630 s each on 16 vCPUs (AMD EPYC, Intel Xeon).", "melt and quench of the insulator on the channel with PET-MAD, 10 runs (272 atoms): 1,136 to 2,006 s each on 16 vCPUs (AMD EPYC).", "r²SCAN relaxation of the stack in our DFT code, 10 runs (368 atoms): 207 to 500 s each on 16 vCPUs (Intel Xeon)."]}